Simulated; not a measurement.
{"formula": "Mn3B7O13I", "space_group": "F-43c", "property": "electronic permittivity and Born charges", "method": {"name": "HSE06 perturbation theory, with the ions held, on the structure from r²SCAN+U (U = 1.7 eV on Mn), in its magnetic order and averaged over that order's domains", "program": "dft", "known_error": "In our tests of HSE06 on 15 magnetic insulators, beside four in which it gave no value or didn't finish, the electronic permittivity was typically 6% from the measured one, and no crystal's mean error was much over 10%, except in two compounds of Eu, whose values were 20 and 51% too high."}, "notes": ["The indices and the reflectance, at normal incidence, hold well below the gap and above the vibrations, and the polarisability is by Clausius and Mossotti's relation.", "Tensors have x along a and y in the plane of a and b, and a Born tensor is that of the atom at its site's listed position, with a row for each direction of the field. An element's sites are numbered in the structure's order.", "The structure's stability wasn't tested in HSE06.", "The values leave out spin–orbit coupling.", "The remaining notes are on the crystal's structure and ground state.", "In our tests on oxides of divalent Mn or Ni, the gap in r²SCAN with a U was mostly too narrow, by up to 1.8 eV.", "r²SCAN+U can choose the wrong magnetic order, or give one to a crystal that really has none."], "structure": {"cell": {"a": 12.321}, "sites": [["Mn", "24c", 0, 0.25, 0.25], ["B", "24d", 0.25, 0, 0], ["B", "32e", 0.0794, 0.0794, 0.0794], ["O", "8a", 0, 0, 0], ["O", "96h", 0.022, 0.0938, 0.1798], ["I", "8b", 0.25, 0.25, 0.25]], "relaxed_in": "r²SCAN+U (U = 1.7 eV on Mn)", "starting_structure": "a calculated one from the Materials Project"}, "values": {"electronic_permittivity": 3.43, "refractive_index": 1.85, "principal_refractive_indices": [1.852, 1.852, 1.852], "birefringence": 0.0, "reflectance_below_the_gap": 0.089, "electronic_polarisability_Å3_per_formula_unit": 25.0, "electronic_permittivity_tensor": [[3.43, 0, 0], [0, 3.43, 0], [0, 0, 3.43]], "born_charges_e": [{"site": "Mn", "mean": 2.52, "tensor": [[2.69, 0, 0], [0, 2.44, -0.01], [0, 0.01, 2.44]]}, {"site": "B1", "mean": 2.53, "tensor": [[2.68, 0, 0], [0, 2.45, 0.13], [0, -0.13, 2.45]]}, {"site": "B2", "mean": 2.57, "tensor": [[2.57, 0.08, 0.12], [0.12, 2.57, 0.08], [0.08, 0.12, 2.57]]}, {"site": "O1", "mean": -2.12}, {"site": "O2", "mean": -1.85, "tensor": [[-1.41, -0.21, 0.42], [-0.11, -2.0, 0.08], [0.5, 0.12, -2.15]]}, {"site": "I", "mean": -1.07}]}, "ground_state": {"method": "r²SCAN+U", "program": "dft", "energy_above_hull_meV_per_atom": 0, "magnetic_order": "antiferromagnetic"}, "run_times": {"this_property": ["HSE06 single point (48 atoms, 2×2×2 k-mesh, spin-polarised): 49 s on 16 vCPUs (AMD EPYC).", "HSE06 DFPT permittivity and Born charges with their ground state (48 atoms, 2×2×2 k-mesh, further k-points of its own for the field's response, spin-polarised): 13 min on 32 vCPUs (AMD EPYC).", "Together these used 7.1 vCPU-hours."]}}